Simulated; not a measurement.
{"material": "Pm-3m NbRh₃(111) on Pm-3m TbHg(111)", "family": "joints between two conductors", "design": {"substrate": "TbHg", "film": "NbRh3", "fit": 1}, "method": "One abrupt interface between two stoichiometric slabs in vacuum, at 0 K, with the film strained to the substrate. Indices are on the axes of each space group's standard setting. Each crystal was relaxed beforehand in r²SCAN+rVV10 in VASP. The learned potential PET-MAD ranked its faces and endings, and with D3 chose the arrangement, and but for magnetic metals and some other magnets set the film's thinning and inner displacements and each slab's far face, which DFT holds as they are. r²SCAN+rVV10 in our DFT code (PAW, 480 eV, dipole correction) relaxed up to 6 Å on each side of the interface, and the same atoms of each slab alone, for up to three pairs of endings. The values are those of the pair with the highest work of separation less the cost of its two cuts, which is the potential's less what the bare slabs gain in DFT.", "check_against_measurements": {"summary": "The works were compared with published values for 30 pairs. The 6 pairs of solid elements, whose values rest on estimated surface energies, were 0.27 J/m² off (root mean square), but the 24 of a metal on a carbide, nitride or boride, mostly measured as liquid drops and then raised by 28% (the median by which the solid metals' calculated surface energies exceed their liquids' measured surface tensions), were 1.3 J/m² too high on average, and their differences hardly beat predicting none (1.15 against 1.26 J/m²). The work functions of 41 faces, nearly all of elements, were 0.31 eV off, and 0.11 eV too low on average. Works between other compounds, and the distance, are unchecked. About a fifth of the library was added after this comparison: most of its magnets, ordered alloys and semimetals, every crystal of over 24 atoms, and those with Pr, Nd or a noble gas.", "properties": {"work of separation": {"bar": "missed, with an error in a change of 1.18 J/m², against a bar of 0.45 and 1.44 for predicting no change", "least_change_taken_as_resolved": "1.45 J/m²"}, "contact potential": {"bar": "missed, with an error in a change of 0.41 eV, against a bar of 0.30 and 0.82 for predicting no change", "least_change_taken_as_resolved": "0.45 eV"}}}, "known_limit": "Where our DFT code holds a lanthanide's 4f shell in the core, it uses pslibrary's PAW files with an added f projector. That projector was set by agreement with VASP, so a repeat in VASP isn't wholly independent.", "warnings": ["The 4f electrons of Tb are held in the core, as for a trivalent atom, by pslibrary's PAW files with an added f projector that was set by agreement with VASP.", "Nothing tests whether the two crystals would react, or whether this interface could be grown. Other faces, endings or oxygen contents can give very different values."], "substrate": {"formula": "TbHg", "space_group": "Pm-3m", "lattice_lengths_A": [3.695, 3.695, 3.695], "face": "(111)", "cells_in_the_ending": 1, "outer_planes_before_relaxing": "Hg, Tb at 1.1 Å, Hg at 2.1 Å", "bare_work_function_eV": 3.88}, "film": {"formula": "NbRh3", "space_group": "Pm-3m", "lattice_lengths_A": [3.86, 3.86, 3.86], "face": "(111)", "cells_in_the_ending": 1, "outer_planes_before_relaxing": "NbRh₃, NbRh₃ at 2.2 Å", "note": "The lattice lengths are the unstrained crystal's, and the bare levels the strained film's.", "bare_work_function_eV": 5.31}, "fit": "1 cell of NbRh₃(111) on 1 of TbHg(111), with [01-1] along [10-1], in 23.6 Å² and 36 atoms; the film is strained by −4.3% and −4.3% in the plane and +2.7% along its normal", "values": {"work_of_separation_J_per_m2": 3.4, "shortest_distance_across_A": 2.75, "contact_potential_eV": 1.43}, "standard_errors": {"work_of_separation_J_per_m2": 0.07, "contact_potential_eV": 0.56, "shortest_distance_across_A": 0.02}, "definitions": {"work_of_separation_J_per_m2": "The energy to part the interface into two relaxed slabs, with the film still strained.", "shortest_distance_across_A": "The shortest distance between an atom of the substrate and one of the film.", "contact_potential_eV": "The film's work function less the substrate's, on the bare faces that join.", "standard_errors": "Rough allowances for tied endings, a field in a slab, charge in r²SCAN's bands or a semimetal's gap on the k-mesh. They aren't statistical, and leave out the method's own error."}, "search": ["the learned potential PET-MAD, with D3's dispersion, relaxed 32 placings of 2 pairs of endings, and has a work of separation of 3.46 J/m² for this one", "TbHg ends, before relaxing and in one cell of its face, in Hg, Tb at 1.1 Å, Hg at 2.1 Å", "NbRh₃ ends, before relaxing and in one cell of its face, in NbRh₃, NbRh₃ at 2.2 Å", "the potential has no spin, and was given Y in place of Tb"], "other_endings": ["in the same DFT with TbHg ending in Tb, Hg at 1.1 Å, Tb at 2.1 Å, which ranks 0.13 J/m² behind: contact potential +2.54 eV and work of separation 3.27 J/m² (its joined cell's furthest atom, of Hg, moved 0.44 Å)", "another pair of endings ties with the first, in this ranking or in the potential's alone, so its values could have come first"], "bonding": "shortest distance across 2.75 Å (Rh–Hg, the film's atom first); contacts within 1.17 times their covalent radii and 0.7 Å of both atoms' shortest: Rh–Hg 12.7 per nm² at 2.75–2.76 Å, Rh–Tb 12.7 per nm² at 2.90–2.92 Å", "structure": {"cell_A": [[5.225, 0.0, 0.0], [-2.612, 4.525, 0.0], [0.0, 0.0, 38.4]], "symbols": "Tb Hg Tb Hg Tb Hg Tb Hg Tb Hg Tb Hg Nb Rh Rh Rh Nb Rh Rh Rh Nb Rh Rh Rh Nb Rh Rh Rh Nb Rh Rh Rh Nb Rh Rh Rh", "substrate_atoms": 12, "positions_from_the_learned_potential_A": [[2.61, 4.52, 6.78], [-0.0, 3.01, 7.46], [2.61, 1.5, 8.76], [2.61, 4.52, 9.83], [0.0, 3.01, 10.96], [2.61, 1.51, 12.0], [0.0, 0.0, 13.07], [0.0, 3.02, 14.19], [2.62, 1.51, 15.1], [0.01, 0.01, 16.36], [0.01, 3.02, 17.81], [2.62, 1.51, 17.99], [0.0, 3.01, 31.53], [2.62, 3.0, 31.62], [1.31, 0.75, 31.62], [3.91, 0.75, 31.62], [2.61, 1.5, 29.45], [0.0, 1.49, 29.34], [1.31, 3.76, 29.34], [-1.31, 3.76, 29.34], [2.62, 4.51, 27.09], [0.0, 4.51, 27.09], [3.92, 2.25, 27.09], [1.31, 2.25, 27.09], [0.0, 3.01, 24.84], [2.62, 3.01, 24.82], [1.31, 0.74, 24.82], [3.92, 0.74, 24.82], [2.61, 1.5, 22.54], [0.0, 1.49, 22.55], [1.31, 3.76, 22.55], [-1.31, 3.76, 22.55], [-2.61, 4.52, 20.23], [0.0, 4.51, 20.3], [-1.3, 2.26, 20.3], [1.31, 2.26, 20.3]], "relaxed_positions_A": [[2.61, 4.52, 6.78], [-0.0, 3.01, 7.46], [2.61, 1.5, 8.76], [2.61, 4.52, 9.83], [0.0, 3.01, 10.96], [2.61, 1.51, 12.0], [0.0, 0.0, 13.07], [0.02, 3.01, 14.15], [2.62, 1.51, 15.1], [-0.0, 0.0, 16.27], [0.01, 3.01, 17.82], [2.62, 1.5, 18.01], [0.01, 3.01, 31.58], [2.63, 3.0, 31.67], [1.33, 0.75, 31.67], [3.92, 0.74, 31.67], [2.63, 1.5, 29.5], [0.01, 1.49, 29.39], [1.33, 3.76, 29.39], [-1.29, 3.76, 29.39], [2.63, 4.51, 27.13], [0.02, 4.51, 27.13], [3.94, 2.25, 27.13], [1.32, 2.25, 27.13], [0.01, 3.0, 24.88], [2.63, 3.0, 24.85], [1.32, 0.74, 24.85], [3.94, 0.74, 24.86], [2.63, 1.49, 22.54], [0.01, 1.49, 22.58], [1.32, 3.76, 22.58], [-1.3, 3.76, 22.58], [-2.61, 4.52, 20.34], [0.01, 4.51, 20.31], [-1.29, 2.25, 20.31], [1.32, 2.25, 20.32]], "largest_force_eV_per_A": 0.071}, "run_times": ["structure search with the learned potential PET-MAD and D3 (36 atoms): 112 s on 16 vCPUs (AMD EPYC).", "r²SCAN+rVV10 relaxation of a slab in our DFT code, 5 runs (12 to 36 atoms): 37 to 112 s each on 16 vCPUs (Intel Xeon).", "r²SCAN+rVV10 single point of a slab in our DFT code, 5 runs (12 to 36 atoms): 26 to 136 s each on 16 vCPUs (AMD EPYC, Intel Xeon)."]}